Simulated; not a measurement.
{"formula": "Ba3AlAs3", "space_group": "Cmce", "property": "effective masses", "method": {"name": "r²SCAN+rVV10 without spin–orbit coupling or phonons, as the bare bands' conductivity masses, averaged over each edge's carriers at 300 K", "program": "The DFT code and BoltzTraP2 26.3.1", "known_error": "In our tests against HSE06 with spin–orbit coupling, r²SCAN's mean masses were 8% off for the electrons of 12 semiconductors and 13% off for the holes of nine, which were mostly too light."}, "notes": ["A carrier's mass is the harmonic mean over directions.", "The distance to the next band is the least at one k-point, among the states within 0.1 eV of the edge.", "Coordinates of k are in the reciprocal axes of the conventional cell."], "caution": "The crystal's structure or ground state is in some doubt; see the notes after the results.", "values": {"electron_mass_mₑ": 0.71, "electron_masses_by_direction_mₑ": {"along c": 0.47, "along a": 0.94, "along b": 0.99}, "electron_density_of_states_mass_mₑ": 0.74, "effective_density_of_conduction_states_at_300_K_per_cm3": 1.6e+19, "conduction_bottom_at": "Γ", "distance_to_the_next_conduction_band_eV": 0.32, "hole_mass_mₑ": 1.0, "hole_masses_by_direction_mₑ": {"along b": 0.63, "along c": 1.0, "along a": 3.2}, "hole_density_of_states_mass_mₑ": 1.8, "effective_density_of_valence_states_at_300_K_per_cm3": 6.3e+19, "valence_top_at": "zone-boundary point k = (1, 0, 0)", "distance_to_the_next_valence_band_eV": 0.0}, "structure": {"cell": {"a": 19.843, "b": 6.876, "c": 13.301}, "sites": [["Ba", "8f", 0, 0.1682, 0.1538], ["Ba", "16g", 0.1756, 0.1862, 0.87], ["Al", "8d", 0.4173, 0, 0], ["As", "8f", 0, 0.2043, 0.4046], ["As", "16g", 0.1564, 0.19, 0.6181]], "relaxed_in": "r²SCAN+rVV10", "starting_structure": "a measured one from the Crystallography Open Database"}, "ground_state": {"method": "r²SCAN+rVV10", "program": "dft", "energy_above_hull_meV_per_atom": 0, "magnetic_order": "none"}, "notes_on_the_results": {"notes": ["The remaining notes are on the crystal's structure and ground state.", "Learned potentials relaxed some other structures of this formula and put them higher, and DFT didn't calculate them, so one may still be lower.", "At its size, the gap in r²SCAN+rVV10 is typically 20 to 40% too narrow, by our tests, and can be under half the real one."]}, "run_times": {"this_property": ["r²SCAN+rVV10 single point with band energies, 6 runs (28 atoms, 45 k-points): from 27 s (bands at 18 k-points) to 2.0 min (bands at 320 k-points) on 16 vCPUs (AMD EPYC), summing to 6.8 min.", "BoltzTraP2, band interpolation and Boltzmann transport (28 atoms, 11 bands, 322 irreducible k-points): 8 s on 4 vCPUs (Intel Xeon).", "Together these used 1.8 vCPU-hours."]}}